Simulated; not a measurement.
{"series": "Al_ad in monolayer WSe₂", "what_changes": "the biaxial strain", "about": "These values are gathered from the members' own records, and the series may have further members that aren't given here. A pair of members is compared in the methods that have both. The methods disagree on it if two put it in opposite orders, each by more than any stated margin, and it's otherwise too close to tell if one is within that margin. Signs are counted likewise. A percentage is null where the mean size is within the margin. Agreement between methods doesn't show that they're right.", "quantities": [{"quantity": "the neutral defect's formation energy, with every element from its own phase, in eV", "methods_and_checks": ["Plane-wave DFT, of single defects or pairs in free-standing monolayers, in cells of 72 to 252 sites at Γ, with no spin–orbit coupling. Each charge's lowest shape and spin was searched for, and charged cells are corrected to a lone defect. HSE06, r²SCAN+rVV10 and rev-vdW-DF2 are relaxed on their own lattices. The screened hybrid, whose exact exchange follows the sheet's screening, is a single point on HSE06's structure. X_Y is X on a site of Y, v a vacancy, ad an adatom and i an interstitial. The levels missed their lab check, by about 15% of the gap against 12 that were measured on substrates, and ordered those no better than chance. HSE06's type of doping was right in 24 of 26 cases. No formation energy was checked against a measurement."], "members": [{"member": "-2%", "note": "At the charge 0 the same atoms were 0.3 eV lower as another defect, in HSE06, which isn't counted.", "HSE06": 2.71, "r²SCAN+rVV10": 2.71, "rev-vdW-DF2": 2.23}, {"member": "0%", "HSE06": 2.71, "r²SCAN+rVV10": 2.72, "rev-vdW-DF2": 2.25}, {"member": "+2%", "note": "A carrier spreads over the cell, so this value depends on the cell's size. In r²SCAN+rVV10 it moves by +0.27 eV from Γ to the zone's boundary.", "HSE06": 2.38, "r²SCAN+rVV10": 2.4, "rev-vdW-DF2": 2.05}, {"member": "+4%", "note": "A carrier spreads over the cell, so this value depends on the cell's size. In r²SCAN+rVV10 it moves by +0.28 eV from Γ to the zone's boundary.", "HSE06": 2.04, "r²SCAN+rVV10": 2.09, "rev-vdW-DF2": 1.75}], "agreement": {"margin": 0.1, "all methods": {"on_each_member's_sign": {"agree": 4, "disagree": 0}, "on_each_pair's_order": {"agree": 5, "disagree": 0, "too_close_to_tell": 1}}, "r²SCAN+rVV10 against HSE06": {"on_each_member's_sign": {"agree": 4, "disagree": 0}, "on_each_pair's_order": {"agree": 5, "disagree": 0, "too_close_to_tell": 1}, "mean_difference": 0.02, "mean_absolute_difference_as_percent_of_the_mean_size": 0.8, "mean_absolute_difference_in_changes_between_members_as_percent_of_their_mean_size": 6.8}, "rev-vdW-DF2 against HSE06": {"on_each_member's_sign": {"agree": 4, "disagree": 0}, "on_each_pair's_order": {"agree": 5, "disagree": 0, "too_close_to_tell": 1}, "mean_difference": -0.39, "mean_absolute_difference_as_percent_of_the_mean_size": 15.9, "mean_absolute_difference_in_changes_between_members_as_percent_of_their_mean_size": 29.9}}}, {"quantity": "the (+1/0) level, in eV above the middle of each method's own gap", "methods_and_checks": ["Plane-wave DFT, of single defects or pairs in free-standing monolayers, in cells of 72 to 252 sites at Γ, with no spin–orbit coupling. Each charge's lowest shape and spin was searched for, and charged cells are corrected to a lone defect. HSE06, r²SCAN+rVV10 and rev-vdW-DF2 are relaxed on their own lattices. The screened hybrid, whose exact exchange follows the sheet's screening, is a single point on HSE06's structure. X_Y is X on a site of Y, v a vacancy, ad an adatom and i an interstitial. The levels missed their lab check, by about 15% of the gap against 12 that were measured on substrates, and ordered those no better than chance. HSE06's type of doping was right in 24 of 26 cases. No formation energy was checked against a measurement."], "members": [{"member": "-2%", "note": "HSE06's gap is 2.15 eV. At the charge 0 the same atoms were 0.3 eV lower as another defect, in HSE06, which isn't counted.", "HSE06": 0.4, "screened hybrid": 0.36, "r²SCAN+rVV10": 0.3, "rev-vdW-DF2": 0.22}, {"member": "0%", "note": "HSE06's gap is 2.08 eV.", "HSE06": 0.52, "screened hybrid": 0.47, "r²SCAN+rVV10": 0.42, "rev-vdW-DF2": 0.29}, {"member": "+2%", "note": "HSE06's gap is 1.79 eV. A carrier spreads over the cell, so this is a shallow, band-like level whose depth is mostly set by the cell's size, above all in the screened hybrid. In r²SCAN+rVV10 it moves by +0.26 eV from Γ to the zone's boundary.", "HSE06": 0.42, "screened hybrid": 0.41, "r²SCAN+rVV10": 0.32, "rev-vdW-DF2": 0.3}, {"member": "+4%", "note": "HSE06's gap is 1.49 eV. A carrier spreads over the cell, so this is a shallow, band-like level whose depth is mostly set by the cell's size, above all in the screened hybrid. In r²SCAN+rVV10 it moves by +0.27 eV from Γ to the zone's boundary.", "HSE06": 0.28, "screened hybrid": 0.27, "r²SCAN+rVV10": 0.16, "rev-vdW-DF2": 0.18}], "agreement": {"margin": 0.1, "all methods": {"on_each_member's_sign": {"agree": 4, "disagree": 0}, "on_each_pair's_order": {"agree": 2, "disagree": 0, "too_close_to_tell": 4}}, "screened hybrid against HSE06": {"on_each_member's_sign": {"agree": 4, "disagree": 0}, "on_each_pair's_order": {"agree": 3, "disagree": 0, "too_close_to_tell": 3}, "mean_difference": -0.0275, "mean_absolute_difference_as_percent_of_the_mean_size": 6.8, "mean_absolute_difference_in_changes_between_members_as_percent_of_their_mean_size": 20.3}, "r²SCAN+rVV10 against HSE06": {"on_each_member's_sign": {"agree": 4, "disagree": 0}, "on_each_pair's_order": {"agree": 4, "disagree": 0, "too_close_to_tell": 2}, "mean_difference": -0.105, "mean_absolute_difference_as_percent_of_the_mean_size": 25.9, "mean_absolute_difference_in_changes_between_members_as_percent_of_their_mean_size": 8.1}, "rev-vdW-DF2 against HSE06": {"on_each_member's_sign": {"agree": 4, "disagree": 0}, "on_each_pair's_order": {"agree": 2, "disagree": 0, "too_close_to_tell": 4}, "mean_difference": -0.158, "mean_absolute_difference_as_percent_of_the_mean_size": 38.9, "mean_absolute_difference_in_changes_between_members_as_percent_of_their_mean_size": 60.8}}}, {"quantity": "the (0/-1) level, in eV above the middle of each method's own gap", "methods_and_checks": ["Plane-wave DFT, of single defects or pairs in free-standing monolayers, in cells of 72 to 252 sites at Γ, with no spin–orbit coupling. Each charge's lowest shape and spin was searched for, and charged cells are corrected to a lone defect. HSE06, r²SCAN+rVV10 and rev-vdW-DF2 are relaxed on their own lattices. The screened hybrid, whose exact exchange follows the sheet's screening, is a single point on HSE06's structure. X_Y is X on a site of Y, v a vacancy, ad an adatom and i an interstitial. The levels missed their lab check, by about 15% of the gap against 12 that were measured on substrates, and ordered those no better than chance. HSE06's type of doping was right in 24 of 26 cases. No formation energy was checked against a measurement."], "members": [{"member": "-2%", "note": "HSE06's gap is 2.15 eV. At the charge 0 the same atoms were 0.3 eV lower as another defect, in HSE06, which isn't counted.", "HSE06": 1.14, "screened hybrid": 1.1, "r²SCAN+rVV10": 1.03, "rev-vdW-DF2": 0.94}, {"member": "0%", "note": "HSE06's gap is 2.08 eV.", "HSE06": 1.17, "screened hybrid": 1.15, "r²SCAN+rVV10": 1.11, "rev-vdW-DF2": 1.0}, {"member": "+2%", "note": "No such level was found in or near the gap."}, {"member": "+4%", "note": "No such level was found in or near the gap."}], "agreement": {"margin": 0.1, "all methods": {"on_each_member's_sign": {"agree": 2, "disagree": 0}, "on_each_pair's_order": {"agree": 0, "disagree": 0, "too_close_to_tell": 1}}, "screened hybrid against HSE06": {"on_each_member's_sign": {"agree": 2, "disagree": 0}, "on_each_pair's_order": {"agree": 0, "disagree": 0, "too_close_to_tell": 1}, "mean_difference": -0.03, "mean_absolute_difference_as_percent_of_the_mean_size": 2.6, "mean_absolute_difference_in_changes_between_members_as_percent_of_their_mean_size": null}, "r²SCAN+rVV10 against HSE06": {"on_each_member's_sign": {"agree": 2, "disagree": 0}, "on_each_pair's_order": {"agree": 0, "disagree": 0, "too_close_to_tell": 1}, "mean_difference": -0.085, "mean_absolute_difference_as_percent_of_the_mean_size": 7.4, "mean_absolute_difference_in_changes_between_members_as_percent_of_their_mean_size": null}, "rev-vdW-DF2 against HSE06": {"on_each_member's_sign": {"agree": 2, "disagree": 0}, "on_each_pair's_order": {"agree": 0, "disagree": 0, "too_close_to_tell": 1}, "mean_difference": -0.185, "mean_absolute_difference_as_percent_of_the_mean_size": 16.0, "mean_absolute_difference_in_changes_between_members_as_percent_of_their_mean_size": null}}}]}